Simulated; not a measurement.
{"what": "The least recoil energy that knocks RuO off a surface, as in sputtering and in the ion step of plasma atomic layer etching", "surface": "bare Ru(10-10), then modified (added O: 12 in the cell, or 13.1 per nm²)", "kick": "It's given to the group RuO, led by its Ru, with ligands that it shared with its neighbours, along the outward normal. All its atoms get the same velocity, whereas a real collision usually hits one. Of a recoil of the Ru alone, only 86% would be the motion of the group as a whole, so its threshold could be quite different.", "series": "Other records change the material, its ending, the modifier, its coverage, the kicked atoms or the angle.", "method": "Born–Oppenheimer molecular dynamics in plane-wave PAW DFT, with r²SCAN in VASP, a cutoff of 400 eV and no dipole correction. It has a shifted 2×2 mesh, Gaussian smearing of 0.2 eV, whose free energy it follows, and the PAW files O and Ru.", "search": "The kicked atoms are given one common velocity, and the rest start still, at 0 K. Velocity Verlet moves them on VASP's forces, with no thermostat and a time step that keeps each move under about 0.1 Å. As bonds stretch, the electrons are solved again from spin-polarised starts, and a lower state is taken. A trial near the threshold then goes back to about where that state became the lower. The energy that it still gains is added to the outward motion of the kicked atoms and their ligands. A trial ends once the leading atom has turned back, or has come clear, with whatever it carries, by 2.5 Å more than the covalent radii's sum and at least 4 Å, or by 0.8 Å less once it's over the whole slab and pulled by under 0.2 eV/Å. One that does neither in 1.6 ps or 700 steps, or that nears the slab's next image, counts as not leaving. One that is clear counts as leaving if it has energy to spare. That is its kinetic energy along the normal, less the binding that remains and the numerical drift of the total energy, of which a hot molecule, or one with atoms that weren't kicked, is charged only its rise's share. The binding comes from the slab and the fragment calculated apart, each neutral and as it stands. Kicks are tried until one that takes it off and one that doesn't lie within 6%. That assumes that a stronger kick never does less, which can fail where the atom runs into others or can take them with it. Where that seemed likely, a weaker kick was tried too.", "limits": "This is one site and one direction, and counts only the first flight. What leaves is taken to be neutral, and the electrons stay in their lowest state that was found. Their total spin is free to change, which a real flight may be too quick for, and would then cost more. There are no vibrations, which would spread the threshold, and no spin–orbit coupling, which would lower it for a heavy open-shell atom. It isn't the ion energy at which sputtering begins, since an ion passes on only part of its energy, and that has to be turned outwards.", "check_against_measurements": "Three thresholds in r²SCAN were checked against electron-beam damage. A threshold's largest part is the energy to free an atom, which was checked by 24 elements' cohesive energies, without zero-point or spin–orbit terms. In r²SCAN those are a mean of 0.36 eV (6%) off, and the differences between elements 0.51 eV (25%), of which 94% have the right sign. The three thresholds meet the marks that were set beforehand, but those differences miss theirs, of 20%, so a comparison between elemental solids is rough. Ru's own cohesive energy is 6.36 eV, 5.7% under the measured one (Kittel, 2005). Its bonds to other elements weren't checked.", "slab": "Ru₆₄O₁₂, over 92 Å². The slab was cut from the bulk crystal, with 8 atomic layers. The lowest 2 are held at the bulk's places. The modified layer is the lowest, in r²SCAN+rVV10 in our DFT code, of those that learned potentials proposed after 17,906 trial structures. A plasma leaves a layer that is less ordered, and often thicker. Its lattice is r²SCAN+rVV10's, from our DFT code. Its free atoms were relaxed in r²SCAN in VASP, to a largest force of 0.04 eV/Å.", "threshold_in_r²SCAN": {"eV": 10.5, "between_eV": [10.18, 10.74], "found": "as the middle of those two kicks, to within 2.7%", "the_Ru_leaves_just_above_it_as": "RuO", "ratio_to_the_frozen_removal_energy": 1.14}, "the_kicked_atoms": {"about": "In r²SCAN, before the kick. Bonds are judged by distance, up to 1.25 times the covalent radii's sum, but none is counted between a compound's cations, and only one for an H on a non-metal. Bader's charges scatter by about 0.1 e between like atoms.", "kicked_mass_Da": 117.1, "depth_of_the_Ru_under_the_highest_atom_Å": 1.59, "bonds_to_the_rest_Å": {"Ru–Ru": [2.64, 2.65, 2.68, 2.69, 2.69, 2.71, 2.71, 2.72], "Ru–O": [1.98, 1.99], "O–Ru": [1.98, 2.02]}, "bonds_within_the_group_Å": {"Ru–O": [1.98]}, "in_the_way": "Going straight, a kicked Ru would pass 1.74 Å from O 45. They're 1.98 Å apart at rest, and their covalent radii sum to 2.12. So it probably has to squeeze past, and the threshold may not be a measure of its bonds alone.", "Bader_charges_e": {"the_kicked_Ru": 0.77, "the_whole_group": 0.04, "mean_of_the_atoms_that_hold_it": {"O": -0.75, "Ru": 0.36}}}, "frozen_removal_energy": {"about": "The energy to take the kicked atoms far away with every atom frozen, theirs and the slab's, as single points on the r²SCAN structure. The slab and the free atoms are each neutral, and each the lowest that a few starting spins led to. The other methods start from r²SCAN's electronic states, and only rVV10 has long-range dispersion. Nothing relaxes, so it's more than a desorption energy.", "eV": {"r²SCAN": 9.17, "r²SCAN+rVV10": 9.73, "PBEsol": 10.55, "RPBE": 7.54}, "the_methods": "agree that it costs energy", "spread_eV": 3.01, "spread_%_of_r²SCAN's": 32.9, "moments_in_r²SCAN_μB": {"free RuO": 4, "the slab that is left": 0.0}}, "trials_in_r²SCAN": [{"kick_eV": 10.18, "outcome": "the Ru turned back", "after_fs": 250, "steps_calculated": 94, "highest_rise_of_the_group's_centre_Å": 3.64, "drift_of_the_total_energy_%_of_the_kick": -0.5}, {"kick_eV": 10.74, "outcome": "RuO leaves", "after_fs": 251, "steps_calculated": 94, "highest_rise_of_the_group's_centre_Å": 4.32, "kinetic_energy_along_the_normal_eV": 0.19, "binding_that_remains_eV": 0.11, "spare_eV": 0.09, "gained_by_changes_of_spin_state_eV": 0.04, "drift_of_the_total_energy_%_of_the_kick": -0.1}, {"kick_eV": 11.86, "outcome": "RuO leaves", "after_fs": 181, "steps_calculated": 72, "highest_rise_of_the_group's_centre_Å": 4.4, "kinetic_energy_along_the_normal_eV": 1.29, "binding_that_remains_eV": 0.17, "spare_eV": 1.07, "drift_of_the_total_energy_%_of_the_kick": 0.6}, {"kick_eV": 13.13, "outcome": "RuO leaves", "after_fs": 154, "steps_calculated": 75, "highest_rise_of_the_group's_centre_Å": 4.47, "kinetic_energy_along_the_normal_eV": 2.27, "binding_that_remains_eV": 0.27, "spare_eV": 2.02, "drift_of_the_total_energy_%_of_the_kick": -0.1}], "the_slowest_flight_that_left": {"about": "In r²SCAN, after the kick of 10.74 eV. The rise, the kinetic energy and the pull are along the normal, for the centre of mass of the kicked atoms with any ligands that hung on them, less any that have broken away. Their moment is that within the PAW spheres, which hold only part of it.", "columns": ["fs", "rise_Å", "kinetic_energy_eV", "the_cell's_potential_energy_eV", "pull_back_eV_per_Å", "moment_μB"], "rows": [[13.91, 0.56, 8.74, 1.67, 4.77, 0.0], [27.79, 1.06, 7.09, 2.8, 1.93, 1.32], [42.79, 1.55, 6.09, 3.81, 2.73, 1.38], [59.58, 2.05, 4.42, 4.35, 4.08, 1.74], [80.44, 2.55, 2.67, 6.09, 3.06, 2.44], [107.44, 3.02, 1.29, 7.87, 2.1, 3.23], [146.07, 3.51, 0.78, 8.57, 1.22, 3.35], [200.06, 4.0, 0.31, 8.47, 0.66, 3.36]], "hardest_pull_eV_per_Å": 4.85, "at_a_rise_of_Å": 0.48, "as_RuO_comes_clear": {"angle_from_the_normal_deg": 43, "kinetic_energy_of_its_sideways_motion_eV": 0.16, "kinetic_energy_of_its_rotation_and_vibration_eV": 0.09, "kinetic_energy_of_the_slab_eV": 1.62, "largest_move_of_an_atom_of_the_slab_Å": 0.68}}, "tests_of_the_method": {"The frozen removal energy in r²SCAN on a shifted 3×4 mesh": {"eV": 9.11, "difference_eV": -0.05, "difference_%": -0.6}, "The frozen removal energy in r²SCAN with harder or semicore PAW files at 600 eV": {"eV": 9.23, "difference_eV": 0.06, "difference_%": 0.7}}, "structure": {"about": "In Å, with atoms counted from 0.", "cell": [[10.788, 0.0, 0.0], [0.0, 8.504, 0.0], [0.0, 0.0, 23.3]], "symbols": ["Ru", "Ru", "Ru", "Ru", "Ru", "Ru", "Ru", "Ru", "Ru", "Ru", "Ru", "Ru", "Ru", "Ru", "Ru", "Ru", "Ru", "Ru", "Ru", "Ru", "Ru", "Ru", "Ru", "Ru", "Ru", "Ru", "Ru", "Ru", "O", "O", "O", "Ru", "Ru", "Ru", "Ru", "Ru", "Ru", "Ru", "Ru", "Ru", "Ru", "Ru", "Ru", "O", "O", "O", "Ru", "Ru", "Ru", "Ru", "Ru", "Ru", "Ru", "Ru", "Ru", "Ru", "Ru", "Ru", "Ru", "Ru", "Ru", "Ru", "Ru", "Ru", "Ru", "Ru", "Ru", "Ru", "Ru", "Ru", "O", "O", "O", "O", "O", "O"], "positions": [[2.697, 1.063, 2.0], [2.697, 5.315, 2.0], [5.394, 1.063, 2.0], [5.394, 5.315, 2.0], [8.091, 1.063, 2.0], [8.091, 5.315, 2.0], [0.0, 1.063, 2.0], [0.0, 5.315, 2.0], [4.045, 3.189, 2.779], [4.045, 7.441, 2.779], [6.742, 3.189, 2.779], [6.742, 7.441, 2.779], [9.44, 3.189, 2.779], [9.44, 7.441, 2.779], [1.348, 3.189, 2.779], [1.348, 7.441, 2.779], [4.048, 1.067, 4.288], [4.046, 5.306, 4.264], [5.395, 3.192, 5.078], [5.394, 7.436, 5.069], [5.394, 1.075, 6.633], [5.393, 5.313, 6.667], [6.743, 3.163, 7.435], [6.743, 7.455, 7.373], [6.742, 1.137, 9.076], [6.742, 5.283, 8.911], [8.106, 3.325, 9.952], [8.085, 7.412, 9.726], [8.091, 0.73, 10.521], [6.739, 3.466, 11.286], [6.74, 6.299, 10.661], [6.741, 1.067, 4.289], [6.742, 5.306, 4.265], [8.091, 3.191, 5.075], [8.091, 7.439, 5.069], [8.093, 1.074, 6.629], [8.092, 5.314, 6.663], [9.44, 3.165, 7.445], [9.44, 7.459, 7.372], [9.44, 1.135, 9.077], [9.438, 5.29, 8.917], [10.77, 3.324, 9.952], [10.791, 7.412, 9.722], [10.789, 0.727, 10.522], [9.437, 3.47, 11.318], [9.44, 6.313, 10.664], [9.442, 1.067, 4.288], [9.439, 5.306, 4.263], [10.789, 3.192, 5.078], [10.788, 7.436, 5.069], [10.788, 1.075, 6.633], [10.787, 5.313, 6.667], [12.138, 3.163, 7.435], [12.137, 7.455, 7.372], [12.136, 1.137, 9.077], [12.136, 5.283, 8.911], [13.499, 3.325, 9.952], [13.479, 7.412, 9.726], [1.347, 1.067, 4.289], [1.348, 5.306, 4.264], [2.697, 3.191, 5.075], [2.697, 7.439, 5.069], [2.699, 1.073, 6.63], [2.698, 5.314, 6.663], [4.045, 3.165, 7.445], [4.046, 7.459, 7.371], [4.046, 1.135, 9.077], [4.044, 5.29, 8.917], [5.376, 3.324, 9.952], [5.397, 7.412, 9.722], [5.395, 0.727, 10.522], [4.043, 3.47, 11.317], [4.046, 6.313, 10.664], [12.134, 3.466, 11.285], [13.485, 0.729, 10.521], [12.134, 6.299, 10.661]], "held_atoms": [0, 1, 2, 3, 4, 5, 6, 7, 8, 9, 10, 11, 12, 13, 14, 15], "kicked_atoms": [27, 30], "direction_of_the_kick": [0, 0, 1], "moves_of_over_0.2_Å_by_the_end_of_the_trial_at_10.74_eV": {"Ru 27": [-0.4, -0.45, 4.63], "O 28": [0.02, -0.4, -0.55], "O 30": [0.27, -0.07, 2.37], "Ru 42": [0.03, -0.14, 0.15], "O 45": [-0.41, 0.23, -0.46]}}, "run_times": ["r²SCAN relaxation in VASP (76 atoms): 1,526 s on 32 vCPUs (AMD EPYC).", "single point in VASP (r²SCAN), 9 runs (74 to 76 atoms): 516 to 2,574 s each on 32 vCPUs (AMD EPYC, Intel Xeon).", "single points of a free atom or molecule in VASP, in several spin states (r²SCAN), 5 runs (2 atoms): 206 to 461 s each on 16 vCPUs (AMD EPYC).", "a leg of a r²SCAN trajectory in VASP, 19 runs (76 atoms): 3,342 to 14,171 s each on 32 vCPUs (AMD EPYC, Intel Xeon).", "single points in VASP (r²SCAN, r²SCAN+rVV10, PBEsol, RPBE), 2 runs (74 to 76 atoms): 372 to 688 s each on 32 vCPUs (AMD EPYC).", "single points of a free atom or molecule in VASP, in several spin states (r²SCAN, r²SCAN+rVV10, PBEsol, RPBE) (2 atoms): 357 s on 16 vCPUs (AMD EPYC).", "r²SCAN single point in VASP, with Bader's charges by critic2 (76 atoms): 550 s on 32 vCPUs (Intel Xeon)."]}